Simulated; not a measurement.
{"formula": "K2O2", "space_group": "Cmce", "property": "relaxed structure and ground state", "method": {"name": "LDA", "program": "dft", "in_general": "The crystal is relaxed with density functional theory in a plane-wave PAW code, using LDA, the local density approximation, with spin. DFT starts from a learned potential's guess (PET-MAD or PET-OMat) where that lies near the starting structure, and from the starting structure too where the guess goes far. A few collinear magnetic orders are tried wherever a moment survives, and the relaxation keeps the starting symmetry unless such an order lowers it. All this is at 0 K, for perfectly ordered crystals, without zero-point energy, spin–orbit coupling, a Hubbard U or long-range dispersion forces.", "caveats": ["Its PAW files were made for PBE, and in tests two programs' LDA formation energies typically differed by 0.01 eV per atom, and by 0.02 in oxides."]}, "notes": ["Its formula, as written here, counts as 2 formula units."], "structure": {"cell": {"a": 6.501, "b": 6.747, "c": 6.295}, "sites": [["K", "8e", 0.25, 0.161, 0.25], ["O", "8f", 0, 0.0877, 0.5692]], "relaxed_in": "LDA", "starting_structure": "a measured one from the Crystallography Open Database", "before_relaxation": {"space_group": "Cmce", "cell": {"a": 6.736, "b": 7.001, "c": 6.479}, "sites": [["K", "8e", 0.25, 0.16, 0.25], ["O", "8f", 0, 0.088, 0.566]]}}, "values": {"volume_Å3_per_atom": 17.26, "density_g_per_cm3": 2.65, "formation_energy_eV_per_atom": -1.338, "band_gap_eV": 2.58, "least_direct_gap_eV": 2.64, "magnetic_order": "none"}, "measured": ["Measured at an unlisted temperature: a = 6.736 Å, b = 7.001 Å and c = 6.479 Å (Wyckoff, Crystal Structures, volume 1, 1963; COD 9008989). The relaxed volume is 9.6% smaller. In the measured cell, the relaxed fractional coordinates put every atom within 0.03 Å of its measured place."], "notes_on_the_results": {"notes": ["Relaxed K₂O₂ (its formula unit is taken as KO): space group Cmce, 8 atoms in the primitive cell, 17.26 Å³ per atom, 2.65 g/cm³", "Neighbours: K has 6 O (2 at 2.60, 2 at 2.61 and 2 at 2.63 Å). O has 1 O at 1.47 Å and 6 K (2 at 2.60, 2 at 2.61 and 2 at 2.63 Å). The shortest K–K distance is 3.25 Å.", "Formation energy: −1.338 eV per atom, from bcc K (space group Im-3m) and O₂ molecules.", "Magnetism: no moments survive from a start with parallel spins.", "Band gap (LDA): 2.58 eV, indirect, from the zone-boundary point k = (0, 1, 0) to a point near k = (0, 0.31, 0). The least direct gap is 2.64 eV, at a point near k = (0, 0.31, 0). Here k is in the reciprocal axes of the conventional cell."]}, "run_times": {"this_calculation": ["LDA single point, 2 runs (8 atoms): 4 s (72 k-points, spin-polarised) and 5 s (256 k-points) on 4 vCPUs (AMD EPYC).", "LDA relaxation (8 atoms, 72 k-points, 6 steps): 5 s on 4 vCPUs (AMD EPYC).", "LDA single point with band energies, 2 runs (8 atoms, 72 k-points): 5 s (bands at 20 k-points) and 9 s (bands at 101 k-points) on 4 vCPUs (AMD EPYC).", "Together these used 1.9 vCPU-minutes."]}}